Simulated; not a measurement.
{"formula": "Mg3Sn5", "space_group": "Cmmm", "property": "Mössbauer parameters", "of": {"nucleus": "119Sn"}, "method": {"name": "r²SCAN", "program": "dft", "known_error": "In our tests its isomer shifts missed 27 measured ones by 0.12 mm/s on average, and its splittings were typically a quarter off, and too large for tin(II)."}, "notes": ["The parameters are for atoms at rest. Velocities are for the γ ray of 23.87 keV. The splitting has the sign of eQVzz, for the excited level's tabulated quadrupole moment Q of −132 mb (Stone, IAEA, INDC(NDS)-0833, 2021). A site's number counts its element's sites in the structure's order.", "The isomer shift is against CaSnO₃ or SnO₂, from the density at the nucleus by a straight line that is fitted to the measured shifts of 27 sites. How well it ranks similar crystals hasn't been tested.", "Spin–orbit coupling is left out, which can move the gradients at and beside Sn. In our tests it moved some heavy elements' by next to nothing, and Bi's in Bi₂Se₃ by over half.", "The remaining notes are on the crystal's structure and ground state.", "r²SCAN puts grey tin, the reference for Sn, about 0.1 eV per atom too far below white tin, the metal (against the real difference in Mehl et al., arXiv:2010.07168). So a metal's formation energy can be about 0.1 eV too high for each Sn atom, as our fit to measured intermetallics also finds, with a wide scatter. That changes its energy above the hull only where elemental Sn is a competing phase."], "values": {"sites": {"Sn1": {"isomer_shift_mm_per_s": 2.44, "quadrupole_splitting_mm_per_s": 1.28, "Vzz_1e21_V_per_m2": -14.7, "asymmetry": 0.59, "Vzz_axis": "along c"}, "Sn2": {"isomer_shift_mm_per_s": 2.59, "quadrupole_splitting_mm_per_s": 0.87, "Vzz_1e21_V_per_m2": -9.66, "asymmetry": 0.74, "Vzz_axis": "at 16° to its shortest bond (to Mg)"}, "Sn3": {"isomer_shift_mm_per_s": 2.59, "quadrupole_splitting_mm_per_s": 0.39, "Vzz_1e21_V_per_m2": -4.47, "asymmetry": 0.56, "Vzz_axis": "along a"}}, "mean_isomer_shift_mm_per_s": 2.56}, "structure": {"cell": {"a": 8.387, "b": 9.208, "c": 5.101}, "sites": [["Mg", "2a", 0, 0, 0], ["Mg", "4h", 0.3057, 0, 0.5], ["Sn", "2b", 0.5, 0, 0], ["Sn", "4e", 0.25, 0.25, 0], ["Sn", "4j", 0, 0.1884, 0.5]], "relaxed_in": "r²SCAN", "starting_structure": "a calculated one from the Alexandria database"}, "ground_state": {"method": "r²SCAN", "program": "dft", "energy_above_hull_meV_per_atom": 151, "magnetic_order": "none"}, "notes_on_the_results": {"notes": ["At Sn3, a coarser mesh of k-points changes the quadrupole splitting by 0.02 mm/s.", "By Löwdin's projections, Sn1's valence shell holds 1.66 s and 3.06 p electrons, of which the p orbital along the axis of Vzz holds 1.30 electrons, and the two across it 0.88 each on average; Sn2's valence shell holds 1.70 s and 2.85 p electrons, of which the p orbital along the axis of Vzz holds 1.12 electrons, and the two across it 0.86 each on average; Sn3's valence shell holds 1.76 s and 3.03 p electrons, of which the p orbital along the axis of Vzz holds 1.05 electrons, and the two across it 0.99 each on average. These counts move charge from anions to cations, so they compare only between sites with like neighbours, and to about 0.03 electron. In our tests such counts followed large changes of a gradient, but not always those of about 10%. In a few test crystals an s electron was worth about +3.6 mm/s of shift, and a p electron −0.4."]}, "run_times": {"this_property": ["r²SCAN single point with electric field gradients, 2 runs (8 atoms): 8 s (900 k-points) and 16 s (2,000 k-points) on 16 vCPUs (AMD EPYC).", "r²SCAN single point (8 atoms, 448 k-points): 22 s on 4 vCPUs (AMD EPYC).", "Together these used 7.9 vCPU-minutes."]}}